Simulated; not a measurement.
{"formula": "Be4TeO7", "space_group": "F-43m", "property": "Raman spectrum", "method": {"name": "harmonic modes at Γ, from force constants, Born charges and Raman tensors by perturbation theory in r²SCAN, with Placzek's formula for a powder's areas at 532 nm and 300 K, off resonance", "program": "The DFT code, with our own scripts for the modes, their symmetries and their areas", "known_error": "In our tests on 40 insulators, half of 110 measured Raman lines were met within 1.4%, and nine in ten within 7%; the line of largest area was the one that is measured strongest in 8 of 10 crystals (whose spectra we took from memory), and no efficiency was set against a measured one."}, "notes": ["Strongest means of largest area. Widths aren't calculated, and a narrow line may stand taller.", "Only a few kinds of bond are examined in naming a mode's motion, so it may also stretch others.", "Stability away from Γ wasn't calculated.", "The values leave out spin–orbit coupling.", "The remaining notes are on the crystal's structure and ground state.", "The gap in r²SCAN is typically 20 to 30% too narrow, by our tests."], "caution": "Some of these results are doubtful; see the notes after them.", "structure": {"cell": {"a": 7.581}, "sites": [["Be", "16e", 0.373, 0.373, 0.373], ["Te", "4a", 0, 0, 0], ["O", "4c", 0.25, 0.25, 0.25], ["O", "24f", 0.2533, 0, 0]], "relaxed_in": "r²SCAN", "starting_structure": "a measured one from the Crystallography Open Database"}, "values": {"lines_allowed_by_symmetry": 10, "strongest_line_cm-1": 814, "strongest_line_percent_of_area": 72, "strongest_line_efficiency_1e-9_per_cm_per_sr": 250, "total_efficiency_1e-9_per_cm_per_sr": 350, "lines": [{"frequency_cm-1": 321, "symmetry": "T2", "area_percent_of_strongest": 3, "kinetic_energy_and_motion": "O 43%, Te 36%, Be 21%"}, {"frequency_cm-1": 396, "symmetry": "T2", "area_percent_of_strongest": 17, "kinetic_energy_and_motion": "O 90%"}, {"frequency_cm-1": 579, "symmetry": "E", "area_percent_of_strongest": 11, "kinetic_energy_and_motion": "O 87%"}, {"frequency_cm-1": 673, "symmetry": "T2", "area_percent_of_strongest": 2, "kinetic_energy_and_motion": "O 91%"}, {"frequency_cm-1": 730, "symmetry": "T2", "area_percent_of_strongest": "<1", "kinetic_energy_and_motion": "Be 68%, O 29%; stretches Be–O"}, {"frequency_cm-1": 747, "symmetry": "E", "area_percent_of_strongest": 3, "kinetic_energy_and_motion": "Be 87%; stretches Be–O"}, {"frequency_cm-1": 764, "symmetry": "T2", "area_percent_of_strongest": 2, "kinetic_energy_and_motion": "O 80%, Be 20%"}, {"frequency_cm-1": 808, "symmetry": "T2", "area_percent_of_strongest": "<1", "kinetic_energy_and_motion": "Be 74%, O 26%; stretches Be–O"}, {"frequency_cm-1": 814, "symmetry": "A1", "area_percent_of_strongest": 100, "kinetic_energy_and_motion": "O 100%"}, {"frequency_cm-1": 986, "symmetry": "A1", "area_percent_of_strongest": "<1", "kinetic_energy_and_motion": "Be 100%; stretches Be–O"}], "optical_modes_by_where_symmetry_allows_them": {"Raman": "2A1 + 2E", "Raman and infrared": "6T2", "neither Raman nor infrared": "3T1"}, "mean_electronic_permittivity": 3.13}, "ground_state": {"method": "r²SCAN", "program": "dft", "energy_above_hull_meV_per_atom": 0, "magnetic_order": "none"}, "notes_on_the_results": {"notes": ["In the vibration at 814 cm⁻¹, with the largest move of an atom taken as 0.1 Å, the first-order changes of length include 0.00 to +0.06 Å for Be–O (1.62 to 1.64 Å long, and changing most at 1.64) and −0.10 Å for Te–O (1.92 Å long).", "For the three strongest lines, the sites with at least 15% of the kinetic energy are: O2 (100%) in the A1 line at 814 cm⁻¹; O2 (83%) in the T2 line at 396 cm⁻¹; O2 (87%) in the E line at 579 cm⁻¹. An element's sites are numbered in the structure's order.", "With a least direct gap of only 2.39 eV in r²SCAN, the Raman strengths are rough, and in our test a gap of 1.2 eV gave ZnO the wrong strongest line. They grow fast as a gap narrows, so any error in the gap shows in them, and a laser of 2.33 eV that is near the real gap, or above it, gives other strengths, by resonance.", "Polar modes are given at their transverse frequencies, with only the Raman area that is scattered within about 15 cm⁻¹ of those. Their longitudinal and oblique waves scatter at other frequencies, up to 1022 cm⁻¹, and are left out of the lines, the total and the shares."]}, "run_times": {"this_property": ["r²SCAN DFPT Γ-point phonons, permittivity and Born charges with their ground state (12 atoms, 5×5×5 k-mesh, further k-points of its own for the field's response): 17 s on 16 vCPUs (AMD EPYC).", "r²SCAN DFPT Raman tensors and χ⁽²⁾ with their ground state (12 atoms, 5×5×5 k-mesh, further k-points of its own for the field's response): 29 s on 16 vCPUs (AMD EPYC).", "Together these used 12 vCPU-minutes."]}}